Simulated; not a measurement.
{"formula": "Ac4N2S3", "space_group": "Pnnm", "property": "electric field gradients and quadrupole couplings", "method": {"name": "r²SCAN+rVV10", "program": "dft", "known_error": "In our tests on 74 crystals, 83 quadrupole couplings of various elements lay typically 10% from the measured ones, and within 25% four times in five, though small ones can be far off."}, "notes": ["The gradients are for atoms at rest. Vzz is the tensor's principal value of largest size. A coupling is the size of eQVzz/h, for the isotope's tabulated quadrupole moment Q (Stone, IAEA, INDC(NDS)-0833, 2021). A site's number counts its element's sites in the structure's order.", "We haven't compared a gradient at Ac1 and Ac2 with measurement, so the known error doesn't cover it.", "The values leave out spin–orbit coupling.", "The remaining notes are on the crystal's structure and ground state.", "The gap in r²SCAN+rVV10 is typically 20 to 30% too narrow, by our tests."], "caution": "Some of these results are doubtful; see the notes after them.", "structure": {"cell": {"a": 6.64, "b": 16.343, "c": 4.274}, "sites": [["Ac", "4g", 0.2277, 0.4347, 0], ["Ac", "4g", 0.2607, 0.1573, 0], ["N", "4g", 0.1351, 0.5843, 0], ["S", "2a", 0, 0, 0], ["S", "4g", 0.2653, 0.8006, 0]], "relaxed_in": "r²SCAN+rVV10", "starting_structure": "a guess, made by putting other elements into another crystal's structure, and relaxing or resizing it with learned potentials"}, "values": {"sites": {"Ac1": {"Vzz_1e21_V_per_m2": -31.9, "asymmetry": 0.01}, "Ac2": {"Vzz_1e21_V_per_m2": 34.5, "asymmetry": 0.94}, "N": {"Vzz_1e21_V_per_m2": 0.87, "asymmetry": 0.28, "Vzz_axis": "along c", "isotope": "14N", "quadrupole_coupling_size_MHz": 0.432, "highest_NQR_line_MHz": 0.354}, "S1": {"Vzz_1e21_V_per_m2": -1.91, "asymmetry": 0.39, "isotope": "33S", "quadrupole_coupling_size_MHz": 3.2, "highest_NQR_line_MHz": 1.64}, "S2": {"Vzz_1e21_V_per_m2": 2.24, "asymmetry": 0.14, "isotope": "33S", "quadrupole_coupling_size_MHz": 3.76, "highest_NQR_line_MHz": 1.89}}}, "ground_state": {"method": "r²SCAN+rVV10", "program": "dft", "energy_above_hull_meV_per_atom": 0, "magnetic_order": "none"}, "notes_on_the_results": {"notes": ["By Löwdin's projections, N's p orbital along the axis of Vzz holds 1.33 electrons, and the two across it 1.35 each on average. These counts move charge from anions to cations, so they compare only between sites with like neighbours, and to about 0.03 electron. In our tests an imbalance of under 0.2 electron followed the gradient poorly.", "Where the asymmetry is near 1, Vzz's sign and axis say little."]}, "run_times": {"this_property": ["r²SCAN+rVV10 single point with electric field gradients (18 atoms, 100 k-points): 22 s on 16 vCPUs (Intel Xeon).", "r²SCAN+rVV10 single point (18 atoms, 100 k-points): 29 s on 16 vCPUs (Intel Xeon).", "Together these used 14 vCPU-minutes."]}}